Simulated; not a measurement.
{"formula": "NaMg2AlS4", "space_group": "I-42m", "property": "refractive index and optical absorption", "method": {"name": "r²SCAN by independent particles, moved to HSE06's gap, without excitons, local fields, phonons or spin–orbit coupling", "program": "dft", "known_error": "In our tests on 54 crystals with direct gaps over 1.2 eV, it missed the refractive index measured below the gap by 3% on average, while Abbe numbers were about a quarter too high, and absorption near the edge was often only half the measured."}, "notes": ["The remaining notes are on the crystal's structure and ground state.", "The gap in r²SCAN is typically 20 to 30% too narrow, by our tests."], "structure": {"cell": {"a": 5.98, "c": 10.151}, "sites": [["Na", "2a", 0, 0, 0], ["Mg", "4d", 0, 0.5, 0.25], ["Al", "2b", 0, 0, 0.5], ["S", "8i", 0.2182, 0.2182, 0.3725]], "relaxed_in": "r²SCAN", "starting_structure": "a calculated one from the Alexandria database"}, "values": {"refractive_index_at_long_wavelengths": 1.97, "electronic_permittivity": 3.88, "refractive_index_at_589_nm": 2.03, "refractive_index_at_589_nm_by_polarisation": {"across c": 2.02, "along c": 2.03}, "birefringence_at_long_wavelengths": 0.002, "birefringence_at_589_nm": 0.006, "abbe_number": 24, "onset_of_direct_absorption_at_1_per_μm_eV": 4.63, "onset_above_band_gap_eV": 0.16, "onset_of_direct_absorption_at_10_per_μm_eV": 5.25, "direct_absorption_at_589_nm_per_μm": 0, "efficiency_of_an_ideal_solar_cell_0.5_μm_thick_by_direct_absorption_percent": 0.0}, "ground_state": {"method": "r²SCAN", "program": "dft", "energy_above_hull_meV_per_atom": 30, "magnetic_order": "none"}, "notes_on_the_results": {"notes": ["Every transition is moved up by 0.41 eV, which makes the least direct gap 4.53 eV, as in HSE06. The band gap in HSE06 is 4.47 eV, and without phonons nothing is absorbed between the two.", "The transition across r²SCAN's least direct gap, at Γ, is allowed: its Kane energy 2|p|²/m is 3.61 eV, as a mean over polarisations (0.00 across c and 11 along c).", "Some polarisation reaches 1 per μm at 4.54 eV, and at 4.71 eV all of them do, a spread of 0.17 eV. By axis, it is first reached at 4.71 eV across c and 4.54 eV along c.", "Up to 12 eV, the mean ε₂, smoothed by 0.1 eV, has peaks of 8.1 at 7.0 eV and 7.2 at 8.5 eV.", "The onsets share the error of HSE06's gap. In our tests on crystals other than halides to which it gave 4 to 6 eV, HSE06 missed 14 measured band gaps by 0.4 eV on average, nearly always too narrow, and 28 edges of absorption by as much, either way."]}, "run_times": {"this_property": ["HSE06 single point with band energies (8 atoms, 32 k-points, bands at 3 k-points): 20 s on 16 vCPUs (Intel Xeon).", "r²SCAN single point with independent-particle optics (8 atoms, 5×5×5 k-mesh, 63 bands, k·p interpolation between the k-points): 47 s on 4 vCPUs (Intel Xeon).", "r²SCAN single point with independent-particle optics (8 atoms, 5×5×5 k-mesh, 1 k-point for the optics, 18 empty bands): 15 s on 4 vCPUs (Intel Xeon).", "Together these used 9.5 vCPU-minutes."]}}